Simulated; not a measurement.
{"formula": "Ba2Cu(PO4)2", "space_group": "C2/m", "property": "lattice thermal conductivity", "of": {"temperature_K": 300}, "method": {"name": "the phonons' Boltzmann equation with three-phonon, four-phonon and isotope scattering but none by spins, and wave-like tunnelling between branches, on forces from r²SCAN", "program": "The DFT code, phono3py 4.13 and FourPhonon 1.3, with our own scripts for the force constants", "known_error": "In our test of r²SCAN near 300 K on 44 crystals that are bonded in three dimensions, it lay typically 13% above single crystals' measured values and 50% above polycrystals', and one in ten was off by a factor of 2. None of those was a metal or a magnet, or held hydrogen."}, "notes": ["The crystal is taken as perfectly ordered, and any mixing of its elements on one kind of site, as in a solid solution, would usually lower the conductivity, and greatly if their masses differ widely.", "The conductivity is a mean over directions, for the perfect lattice as it is at 0 K, whether or not that survives to this temperature.", "The force constants were fitted to the forces in 54 randomly displaced supercells, with Born charges found by perturbation theory with PBEsol+U, on the crystal as relaxed in that, with a U of 7 eV on Cu.", "The strongest bonds set the cubic forces' share, which says little of a loosely held atom.", "The carriers' medians are weighted by the heat that each mode carries, and that of the free path needn't be the product of the other two. These medians follow whichever modes still carry the heat, so more scattering can raise them.", "Branches are counted from the lowest at each wavevector.", "The phonons' mesh has 630 wavevectors, and a listed mode's share of the heat is that of all its equivalent wavevectors together. The modes nearest Γ also stand for the longer waves that the mesh misses, so their shares, and those of the lowest frequencies, depend on the mesh. The four-phonon rates are sampled at random, so the lifetime and share of a mode that is scattered mostly that way can be far off.", "Tunnelling between branches is in the conductivity, and is left out of the shares of the heat and of the medians.", "The grains' walls are taken to scatter every phonon. The values by axis within one grain have the bulk crystal's tunnelling.", "An element's sites are numbered in the order in which the structure lists them.", "The heat capacity and the diffusivity too are the vibrations' alone.", "Wavevectors q are in the reciprocal axes of the conventional cell.", "The remaining notes are on the crystal's structure and ground state.", "r²SCAN can choose the wrong magnetic order, or give one to a crystal that really has none."], "caution": "The crystal's structure or ground state is in some doubt; see the notes after the results.", "values": {"conductivity_W_per_m_K": 2.9, "conductivity_by_axis_W_per_m_K": {"a": 2.9, "b": 3.2, "c": 2.5}, "isotopically_pure_conductivity_W_per_m_K": 2.9, "conductivity_in_100_nm_grains_W_per_m_K": 2.1, "conductivity_by_axis_within_one_100_nm_grain_W_per_m_K": {"a": 1.9, "b": 2.6, "c": 1.9}, "frequency_below_which_heat_is_carried_in_100_nm_grains_cm-1": {"50%": 61, "90%": 204}, "percent_of_heat_by_the_lowest_three_branches_in_100_nm_grains": 64, "lattice_thermal_diffusivity_mm2_per_s": 1.6, "isochoric_heat_capacity_MJ_per_m3_K": 1.81, "heat_carriers": {"median_free_path_nm": 19, "median_speed_km_per_s": 2.5, "median_lifetime_ps": 6.9, "percent_of_heat_capacity_that_carries_half_the_heat": 1.2}, "frequency_below_which_heat_is_carried_cm-1": {"50%": 50, "90%": 168}, "percent_of_heat_by_frequency_cm-1": {"0 to 50": 49, "50 to 100": 30, "100 to 150": 8, "150 to 200": 5, "200 to 250": 1, "250 to 300": 1, "300 to 350": 1, "over 350": 4}, "percent_of_heat_by_branch": {"1": 26, "2": 28, "3": 19, "4": 4, "5": 3, "6": 2, "7 to 39": 18}, "modes_that_carry_the_most_heat": [{"branch": 2, "at": "q = (1/5, 0, 0)", "equivalent_wavevectors": 2, "frequency_cm-1": 14, "speed_km_per_s": 2.5, "lifetime_ps": 170, "percent_of_heat": 3.6}, {"branch": 3, "at": "q = (1/5, 0, 0)", "equivalent_wavevectors": 2, "frequency_cm-1": 30, "speed_km_per_s": 5.2, "lifetime_ps": 39, "percent_of_heat": 3.6}, {"branch": 1, "at": "q = (1/5, 1/9, 0)", "equivalent_wavevectors": 4, "frequency_cm-1": 19, "speed_km_per_s": 2.2, "lifetime_ps": 68, "percent_of_heat": 2.4}, {"branch": 1, "at": "q = (0, 1/9, 0)", "equivalent_wavevectors": 2, "frequency_cm-1": 13, "speed_km_per_s": 1.8, "lifetime_ps": 150, "percent_of_heat": 2.4}, {"branch": 2, "at": "q = (0, 0, 1/7)", "equivalent_wavevectors": 2, "frequency_cm-1": 19, "speed_km_per_s": 2.6, "lifetime_ps": 65, "percent_of_heat": 2.0}, {"branch": 3, "at": "q = (0, 1/9, 0)", "equivalent_wavevectors": 2, "frequency_cm-1": 43, "speed_km_per_s": 5.3, "lifetime_ps": 15, "percent_of_heat": 2.0}, {"branch": 2, "at": "q = (1/5, 1/9, 0)", "equivalent_wavevectors": 4, "frequency_cm-1": 28, "speed_km_per_s": 3.0, "lifetime_ps": 26, "percent_of_heat": 1.8}, {"branch": 3, "at": "q = (1/5, 1/9, −1/7)", "equivalent_wavevectors": 4, "frequency_cm-1": 50, "speed_km_per_s": 4.5, "lifetime_ps": 9.8, "percent_of_heat": 1.5}], "heat_capacity_weighted_anharmonic_linewidth_percent_of_frequency": 2.6, "cubic_forces_at_classical_thermal_displacements_percent_of_harmonic": 14, "four_phonon_percent_of_heat_carrying_phonons_scattering": 18, "tunnelling_percent_of_conductivity": 6}, "structure": {"cell": {"a": 12.198, "b": 5.144, "c": 6.894, "beta": 105.61}, "sites": [["Ba", "4i", 0.3261, 0, 0.2854], ["Cu", "2a", 0, 0, 0], ["P", "4i", 0.3673, 0, 0.7987], ["O", "4i", 0.2455, 0, 0.6585], ["O", "4i", 0.4539, 0, 0.6768], ["O", "8j", 0.1215, 0.256, 0.0624]], "relaxed_in": "r²SCAN", "starting_structure": "a calculated one from the Materials Project"}, "ground_state": {"method": "r²SCAN", "program": "dft", "energy_above_hull_meV_per_atom": 0, "magnetic_order": "antiferromagnetic"}, "notes_on_the_results": {"notes": ["The forces are those of the antiferromagnetic state that was calculated, at 0 K. Its spins then have less symmetry than the crystal, so the fit averages the force constants over their domains, and misses the harmonic forces by 0.6%. Heat that the spins carry is left out, and so is their scattering of phonons. That scattering would lower the lattice's part, above all where the spins are disordered. In our test at 300 K, MnF₂, MnO and MnTe, and NiO and Fe₂O₃ with a U, came out at 0.7 to 1.4 times their measured conductivities, but Cr₂O₃ at 3.4 times.", "The conductivity would be 25% higher without four-phonon scattering, and 1% lower in the relaxation-time approximation.", "Our own correction for the longest sound waves, which phono3py's mesh samples poorly, gives 12% of the conductivity.", "Tunnelling isn't calculated again for the mean values without four-phonon scattering, with one isotope of each element and in grains, but is held at 0.18 W/(m K).", "By the fitted force constants, the lowest optical mode at Γ is 70 cm⁻¹, moving the atoms mostly along b, with 57% of its kinetic energy on Ba and 34% on O (22% on O2); and the lowest mode of the waves that double the cell, at q = (0, 0, 1/2), is 42 cm⁻¹, moving the atoms mostly along b, with 51% of its kinetic energy on Ba, 23% on O (15% on O3), 15% on Cu and 11% on P.", "A separate calculation of its harmonic spectrum, by frozen waves, found no imaginary mode at its own wavevectors.", "The remaining notes are on the crystal's structure and ground state.", "Without a U, the gap in r²SCAN of a compound with moments on an open d shell can be several times too narrow."]}, "run_times": {"this_property": ["Drawing of randomly displaced supercells: 2 s on 4 vCPUs (Intel Xeon).", "r²SCAN single point, 58 runs (spin-polarised): from 26 s (78 atoms, 6 k-points) to 2.7 min (130 atoms, 12 k-points) on 16 vCPUs (AMD EPYC), summing to 51 min.", "PBEsol+U single point, 3 runs (26 atoms, spin-polarised): from 8 s (24 k-points) to 19 s (108 k-points) on 16 vCPUs (AMD EPYC), summing to 38 s.", "PBEsol+U search for the lowest filling of the orbitals (26 atoms, 8 k-points, spin-polarised, light settings): 25 s on 4 vCPUs (AMD EPYC).", "PBEsol+U relaxation (26 atoms, 24 k-points, spin-polarised, 6 steps): 15 s on 16 vCPUs (AMD EPYC).", "PBEsol+U single point with band energies, 2 runs (26 atoms, 108 k-points, spin-polarised): 29 s (bands at 38 k-points) and 34 s (bands at 76 k-points) on 16 vCPUs (AMD EPYC).", "PBEsol+U DFPT permittivity and Born charges with their ground state (26 atoms, 48 k-points, 4×4×4 k-mesh for the field's response in a reduced basis, spin-polarised): 5.4 min on 16 vCPUs (AMD EPYC).", "phono3py and FourPhonon, phonon Boltzmann transport with three-phonon scattering and randomly sampled four-phonon processes, after a fit of force constants to given forces (13 atoms, 630 three-phonon q-points): 8.4 min on 16 vCPUs (AMD EPYC).", "Together these used 18 vCPU-hours."]}}